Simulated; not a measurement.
{"formula": "Ca5Zn4", "space_group": "C2/m", "property": "surface energy and work function", "of": {"face": "(0 0 1)", "terminations": ["Ca, with CaZn at 1.72 Å beneath it as cut", "CaZn, with CaZn at 2.15 Å, CaZn at 4.27 Å and CaZn at 6.42 Å beneath it as cut"]}, "method": {"name": "r²SCAN on a slab", "program": "dft", "known_error": "In our r²SCAN tests, work functions were 0.2 eV too low on average and up to 0.7 (37 faces of 16 crystals), and five elements' mean surface energies within 21% of measurement; compounds' are untested."}, "notes": ["The surface stress is rough: in our test on one face of a metal, it went from 0.8 to 1.9 N/m with the mesh and the thickness.", "The cut breaks 15.8 Ca–Ca (3.61 to 3.90 Å) and 15.8 Ca–Zn (3.09 to 3.56 Å) bonds per nm², for the two new faces together.", "The slab's two sides differ, so its energy and stress are their means, and any pair of numbers is in the order of the terminations.", "The slab is bare and stoichiometric. A learned potential (PET-OMat) chose its cut and starting positions, from which r²SCAN relaxed it, with its middle held. A reconstruction may have been missed, and no other thickness was tried."], "values": {"mean_surface_energy_J_per_m2": 0.63, "work_function_eV": [2.58, 3.02], "mean_tensile_surface_stress_averaged_over_directions_N_per_m": 0.9, "outer_atoms_move_out_from_slab_middle_A": [{"Ca": 0.18}, {"Zn": -0.22, "Ca": -0.04}]}, "structure": {"cell": {"a": 11.011, "b": 4.602, "c": 10.509, "beta": 110.42}, "sites": [["Ca", "2a", 0, 0, 0], ["Ca", "4i", 0.1086, 0, 0.3953], ["Ca", "4i", 0.2449, 0, 0.8222], ["Zn", "4i", 0.4019, 0, 0.39], ["Zn", "4i", 0.4488, 0, 0.1706]], "relaxed_in": "r²SCAN", "starting_structure": "a calculated one from the Alexandria database", "slab": {"atoms": 18, "thickness_A": 19.7, "surface_cell": {"a": 4.6, "b": 5.97, "gamma": 112.7}}}, "ground_state": {"method": "r²SCAN", "program": "dft", "energy_above_hull_meV_per_atom": 23, "magnetic_order": "none"}, "notes_on_the_results": {"notes": ["Another cut of this face gives 0.65 J/m²."]}, "run_times": {"this_property": ["The learned potential PET-OMat, first guess at the structure, which DFT may not use (9 atoms): 11 s on 4 vCPUs (AMD EPYC).", "The learned potential PET-OMat, screening and relaxations of candidate slabs, 3 runs (at most 112 atoms): from 36 s (1 face) to 4.4 min (15 faces) on 16 vCPUs, summing to 5.6 min.", "r²SCAN relaxation in a fixed cell, 4 runs (cell with vacuum, 4 steps): from 30 s (18 atoms, 64 k-points) to 60 s (36 atoms, 32 k-points) on 16 vCPUs (AMD EPYC), summing to 2.9 min.", "r²SCAN single point, 8 runs: from 27 s (9 atoms, 1,008 k-points) to 2.3 min (36 atoms, 60 k-points, cell with vacuum) on 16 vCPUs, summing to 8.0 min.", "Together these used 4.4 vCPU-hours.", "These runs were for 4 cuts of its faces together."]}}